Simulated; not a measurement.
{"formula": "V4SnC2Sb", "space_group": "P-6m2", "property": "Bader charges", "method": {"name": "r²SCAN, with Bader's analysis of the density", "program": "our DFT code", "known_error": "In our tests on over 100 crystals, our DFT code's and VASP's mean charges of an element differed by 0.01 e in the median, and by about 0.3 e at most, in perchlorates, where our DFT code's match a calculation with all the electrons."}, "notes": ["A Bader charge is not an oxidation state: in a salt it's usually smaller, and in an alloy it also counts how the atoms share the space.", "Our own script averages the atoms' charges, and gives any maximum of the density on a bond between two like atoms of a non-metal or metalloid to those atoms.", "Electrons between the atoms, as in an electride, count as an atom's unless the density has a maximum there.", "The values leave out spin–orbit coupling.", "The remaining notes are on the crystal's structure and ground state.", "r²SCAN puts grey tin, the reference for Sn, about 0.1 eV per atom too far below white tin, the metal (against the real difference in Mehl et al., arXiv:2010.07168). So a metal's formation energy can be about 0.1 eV too high for each Sn atom, as our fit to measured intermetallics also finds, with a wide scatter. That changes its energy above the hull only where elemental Sn is a competing phase.", "r²SCAN can give a metal moments that are too large, or that the real one lacks, and can choose the wrong order."], "values": {"mean_charges_e": {"V": 1.24, "Sn": -0.6, "C": -1.85, "Sb": -0.66}, "mean_basin_volumes_Å3": {"V": 9.6, "Sn": 23.5, "C": 11.7, "Sb": 23.3}}, "structure": {"cell": {"a": 3.139, "c": 12.736}, "sites": [["V", "2g", 0, 0, 0.3288], ["V", "2h", "1/3", "2/3", 0.1757], ["Sn", "1a", 0, 0, 0], ["C", "2i", "2/3", "1/3", 0.2524], ["Sb", "1d", "1/3", "2/3", 0.5]], "relaxed_in": "r²SCAN", "starting_structure": "a calculated one from the Open Quantum Materials Database"}, "ground_state": {"method": "r²SCAN", "program": "our DFT code", "energy_above_hull_meV_per_atom": 90, "magnetic_order": "ferrimagnetic", "kind_of_order_is_decided_in_this_method": false}, "run_times": {"this_property": ["Our DFT code, r²SCAN single point with Bader charges (8 atoms, 1,024 k-points, spin-polarised): 2.0 min on 4 vCPUs (AMD EPYC)."]}}